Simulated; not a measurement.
{"formula": "Rh2Zn3Ga2", "space_group": "C2/m", "property": "electric field gradients and quadrupole couplings", "method": {"name": "r²SCAN", "program": "dft", "known_error": "In our tests on 74 crystals, 83 quadrupole couplings of various elements lay typically 10% from the measured ones, and within 25% four times in five, though small ones can be far off."}, "notes": ["The gradients are for atoms at rest. Vzz is the tensor's principal value of largest size. A coupling is the size of eQVzz/h, for the isotope's tabulated quadrupole moment Q (Stone, IAEA, INDC(NDS)-0833, 2021). A site's number counts its element's sites in the structure's order."], "caution": "Some of these results are doubtful; see the notes after them.", "structure": {"cell": {"a": 8.826, "b": 3.528, "c": 6.204, "beta": 94.36}, "sites": [["Rh", "4i", 0.4174, 0, 0.2812], ["Zn", "2a", 0, 0, 0], ["Zn", "4i", 0.2915, 0, 0.8636], ["Ga", "4i", 0.1339, 0, 0.4251]], "relaxed_in": "r²SCAN", "starting_structure": "a calculated one from the Alexandria database"}, "values": {"sites": {"Rh": {"Vzz_1e21_V_per_m2": -3.31, "asymmetry": 0.82}, "Zn1": {"Vzz_1e21_V_per_m2": 6.31, "asymmetry": 0.17, "isotope": "67Zn", "quadrupole_coupling_size_MHz": 18.6, "highest_NQR_line_MHz": 5.55}, "Zn2": {"Vzz_1e21_V_per_m2": -3.92, "asymmetry": 0.12, "isotope": "67Zn", "quadrupole_coupling_size_MHz": 11.6, "highest_NQR_line_MHz": 3.46}, "Ga": {"Vzz_1e21_V_per_m2": -3.52, "asymmetry": 0.99, "isotope": "69Ga", "quadrupole_coupling_size_MHz": 14.6, "highest_NQR_line_MHz": 8.38}}}, "ground_state": {"method": "r²SCAN", "program": "dft", "energy_above_hull_meV_per_atom": 37, "magnetic_order": "none"}, "notes_on_the_results": {"notes": ["By Löwdin's projections, Ga's p orbital along the axis of Vzz holds 0.91 electrons, and the two across it 0.82 each on average. These counts move charge from anions to cations, so they compare only between sites with like neighbours, and to about 0.03 electron. In our tests an imbalance of under 0.2 electron followed the gradient poorly.", "At Rh, Zn1 and Zn2, a coarser mesh of k-points may change the gradient by up to a quarter, or by 0.04 × 10²¹ V/m² where it is small.", "Where the asymmetry is near 1, Vzz's sign and axis say little."]}, "run_times": {"this_property": ["r²SCAN single point with electric field gradients, 2 runs (7 atoms): 12 s (1,944 k-points) and 43 s (4,224 k-points) on 16 vCPUs (AMD EPYC).", "r²SCAN single point (7 atoms, 960 k-points): 25 s on 16 vCPUs (Intel Xeon).", "Together these used 21 vCPU-minutes."]}}